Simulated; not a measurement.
{"formula": "Tb2O(SeO3)2", "space_group": "P4_2/ncm", "property": "lattice thermal conductivity", "of": {"temperature_K": 300}, "method": {"name": "the phonons' Boltzmann equation with three-phonon, four-phonon and isotope scattering, and wave-like tunnelling between branches, on forces from r²SCAN", "program": "Our DFT code, phono3py 4.13 and FourPhonon 1.3, with our own scripts for the force constants", "known_error": "In our test of r²SCAN near 300 K on 44 crystals that are bonded in three dimensions, it lay typically 13% above single crystals' measured values and 50% above polycrystals', and one in ten was off by a factor of 2."}, "notes": ["The conductivity is a mean over directions, for the perfect lattice as it is at 0 K, whether or not that survives to this temperature.", "The force constants were fitted to the forces in 32 randomly displaced supercells, with Born charges found by perturbation theory in our DFT code with r²SCAN.", "The strongest bonds set the cubic forces' share, which says little of a loosely held atom.", "The carriers' medians are weighted by the heat that each mode carries, and that of the free path needn't be the product of the other two. These medians follow whichever modes still carry the heat, so more scattering can raise them.", "Branches are counted from the lowest at each wavevector.", "The phonons' mesh has 81 wavevectors, and a listed mode's share of the heat is that of all its equivalent wavevectors together. The modes nearest Γ also stand for the longer waves that the mesh misses, so their shares, and those of the lowest frequencies, depend on the mesh.", "Tunnelling between branches is in the conductivity, and is left out of the shares of the heat and of the medians.", "The 4f levels of Tb, which scatter phonons and hold heat in a real crystal, are left out.", "An element's sites are numbered in the order in which the structure lists them.", "Wavevectors q are in the reciprocal axes of the conventional cell.", "Our tests of these vibrations against measurement had no crystal with a partly filled 4f shell in the core.", "The remaining notes are on the crystal's structure and ground state.", "Tb is calculated as trivalent, with its 4f electrons held in the core, so their moment and levels are left out. Its PAW file is pslibrary's, regenerated with an added f projector that was set by agreement with VASP.", "Tb's filled 4f level can really lie above the anions' bands, and narrow the gap greatly.", "The gap in r²SCAN is usually too narrow, unless a real 4f level lies inside it."], "structure": {"origin_choice": 2, "cell": {"a": 10.602, "c": 5.218}, "sites": [["Tb", "8g", 0.1279, 0.8721, 0.5], ["Se", "8i", 0.128, 0.128, 0.0353], ["O", "4b", 0.75, 0.25, 0.75], ["O", "8i", 0.0648, 0.0648, 0.3079], ["O", "16j", 0.0024, 0.6794, 0.6269]], "relaxed_in": "r²SCAN", "starting_structure": "a measured one from the Crystallography Open Database"}, "values": {"conductivity_W_per_m_K": 2.9, "conductivity_by_axis_W_per_m_K": {"a": 2.4, "b": 2.4, "c": 3.8}, "isotopically_pure_conductivity_W_per_m_K": 2.9, "conductivity_in_100_nm_grains_W_per_m_K": 2.2, "conductivity_by_axis_within_one_100_nm_grain_W_per_m_K": {"a": 1.9, "b": 1.9, "c": 2.9}, "frequency_below_which_heat_is_carried_in_100_nm_grains_cm-1": {"50%": 64, "90%": 414}, "percent_of_heat_by_the_lowest_three_branches_in_100_nm_grains": 47, "lattice_thermal_diffusivity_mm2_per_s": 1.2, "isochoric_heat_capacity_MJ_per_m3_K": 2.4, "heat_carriers": {"median_free_path_nm": 25, "median_speed_km_per_s": 2.6, "median_lifetime_ps": 9.6, "percent_of_heat_capacity_that_carries_half_the_heat": 0.82}, "frequency_below_which_heat_is_carried_cm-1": {"50%": 49, "90%": 383}, "percent_of_heat_by_frequency_cm-1": {"0 to 50": 52, "50 to 100": 21, "100 to 150": 10, "150 to 200": 3, "200 to 250": 1, "250 to 300": 1, "300 to 350": 0, "350 to 400": 3, "400 to 450": 2, "450 to 500": 3, "over 500": 4}, "percent_of_heat_by_branch": {"1": 23, "2": 21, "3": 14, "4": 4, "5": 5, "6": 4, "7 to 132": 30}, "modes_that_carry_the_most_heat": [{"branch": 1, "at": "q = (1/3, 0, 1/9)", "equivalent_wavevectors": 8, "frequency_cm-1": 35, "speed_km_per_s": 2.6, "lifetime_ps": 21, "percent_of_heat": 6.6}, {"branch": 2, "at": "q = (1/3, 0, 0)", "equivalent_wavevectors": 4, "frequency_cm-1": 31, "speed_km_per_s": 2.9, "lifetime_ps": 25, "percent_of_heat": 6.2}, {"branch": 3, "at": "q = (0, 0, 1/9)", "equivalent_wavevectors": 2, "frequency_cm-1": 37, "speed_km_per_s": 5.1, "lifetime_ps": 27, "percent_of_heat": 6.0}, {"branch": 3, "at": "q = (1/3, 0, 0)", "equivalent_wavevectors": 4, "frequency_cm-1": 50, "speed_km_per_s": 3.7, "lifetime_ps": 12, "percent_of_heat": 5.1}, {"branch": 2, "at": "q = (1/3, 0, 1/9)", "equivalent_wavevectors": 8, "frequency_cm-1": 36, "speed_km_per_s": 2.6, "lifetime_ps": 11, "percent_of_heat": 3.6}, {"branch": 1, "at": "q = (0, 0, 1/9)", "equivalent_wavevectors": 2, "frequency_cm-1": 21, "speed_km_per_s": 2.9, "lifetime_ps": 51, "percent_of_heat": 3.4}, {"branch": 2, "at": "q = (0, 0, 1/9)", "equivalent_wavevectors": 2, "frequency_cm-1": 21, "speed_km_per_s": 2.9, "lifetime_ps": 51, "percent_of_heat": 3.4}, {"branch": 1, "at": "q = (1/3, 1/3, 1/9)", "equivalent_wavevectors": 8, "frequency_cm-1": 37, "speed_km_per_s": 2.1, "lifetime_ps": 17, "percent_of_heat": 3.2}], "heat_capacity_weighted_anharmonic_linewidth_percent_of_frequency": 1.8, "cubic_forces_at_classical_thermal_displacements_percent_of_harmonic": 14, "four_phonon_percent_of_heat_carrying_phonons_scattering": 5, "tunnelling_percent_of_conductivity": 13}, "ground_state": {"method": "r²SCAN", "program": "our DFT code", "energy_above_hull_meV_per_atom": 0, "magnetic_order_without_4f_moments": "none"}, "notes_on_the_results": {"notes": ["The conductivity would be 5% higher without four-phonon scattering, and unchanged in the relaxation-time approximation.", "Our own correction for the longest sound waves, which phono3py's mesh samples poorly, gives 15% of the conductivity.", "The grains' walls are taken to scatter every phonon. The conductivity in grains includes 0.38 W/(m K) of tunnelling, which was calculated again with the walls' scattering added to the modes' widths. The values by axis within one grain include tunnelling.", "Tunnelling isn't calculated again for the mean values without four-phonon scattering and with one isotope of each element, but is held at 0.38 W/(m K).", "By the fitted force constants, the lowest optical mode at Γ is 59 cm⁻¹, moving the atoms mostly perpendicular to c, with 62% of its kinetic energy on Tb, 23% on Se and 15% on O; and the lowest mode of the waves that double the cell, at M, is 39 cm⁻¹, moving the atoms mostly perpendicular to c, with 59% of its kinetic energy on Tb, 24% on Se and 17% on O (11% on O3). Under 40 cm⁻¹ the fit can be off by tens of cm⁻¹, and can hide a weak instability. A mode can be low because its atoms are heavy, so these shares needn't show which atom is held most loosely.", "A separate calculation of its harmonic spectrum, by frozen waves, found no imaginary mode at its own wavevectors."]}, "run_times": {"this_property": ["Drawing of randomly displaced supercells: 4 s on 4 vCPUs (AMD EPYC).", "Our DFT code, r²SCAN single point, 36 runs: from 11 s (132 atoms, 1 k-point) to 94 s (220 atoms, 4 k-points) on 16 vCPUs, summing to 22 min.", "Our DFT code, r²SCAN DFPT permittivity and Born charges with their ground state (44 atoms, 24 k-points): 4.9 min on 16 vCPUs (AMD EPYC).", "phono3py and FourPhonon, phonon Boltzmann transport with three-phonon scattering and randomly sampled four-phonon processes, after a fit of force constants to given forces (44 atoms, 81 three-phonon q-points): 4.5 min on 16 vCPUs (AMD EPYC).", "Together these used 8.3 vCPU-hours."]}}